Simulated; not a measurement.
{"formula": "Ca2NiPd3Sb4", "space_group": "P-4m2", "property": "relaxed structure and formation energy", "method": {"name": "r²SCAN", "program": "dft", "known_error": "On compounds other than oxides and halides in our tests, it missed measured formation enthalpies by 0.06 eV per atom and volumes by 1.6% on average. Its competing phases and elements may have used any of our builds. Put on one zero, their energies agreed within 0.13 meV per atom in nine of ten, but about one magnetic run in fifty ended in another state."}, "notes": ["A learned potential took the relaxation's first steps, and DFT finished it. No distortion of lower symmetry was looked for, except any that an order of spins or orbitals brings, so the crystal may be unstable against one.", "The values with spin–orbit coupling rest on a further run, with no atom moved. All the others leave it out.", "The hull is built from a list of measured and predicted phases of these elements, in the same method. Most of those were relaxed by a learned potential and then loosely by DFT, which in a few left the potential's cell as it was.", "In our tests the cohesive energies of 22 transition metals missed by 0.4 eV per atom on average, and a compound carries its elements' errors in proportion.", "The states at the Fermi level are averaged over about 0.1 eV.", "A label such as Pd1 counts that element's sites, in the structure's order.", "Our list of phases has no other structure of this formula, so none was compared."], "values": {"formation_energy_eV_per_atom": -0.673, "energy_above_hull_meV_per_atom": 72, "cohesive_energy_eV_per_atom": 3.8, "band_gap_eV": 0.0, "states_at_fermi_level_per_eV_per_atom": 0.46, "unenhanced_sommerfeld_coefficient_mJ_per_K2_per_mol_of_atoms": 1.08, "density_g_per_cm3": 7.12, "volume_Å3_per_atom": 22.05, "magnetic_order": "none", "formation_energy_with_spin_orbit_eV_per_atom": -0.668, "band_gap_with_spin_orbit_eV": 0.0, "states_at_fermi_level_with_spin_orbit_per_eV_per_atom": 0.46, "dimensions_of_bonding": 3, "is_polar": false, "nearest_neighbours_Å": {"Pd–Sb": 2.6, "Ni–Sb": 2.62, "Ca–Ni": 3.37}, "neighbours": {"Ca": "2 Ni at 3.37 Å, 6 Pd (2 at 3.37 and 4 at 3.49 Å) and 8 Sb (4 at 3.39 and 4 at 3.69 Å) [1 more Sb at 3.86 Å]", "Ni": "4 Sb at 2.62 Å, 4 Pd at 3.18 Å and 4 Ca at 3.37 Å", "Pd1": "4 Sb at 2.62 Å, 4 Ni at 3.18 Å and 4 Ca at 3.37 Å", "Pd2": "5 Sb (1 at 2.60 and 4 at 2.70 Å) and 4 Ca at 3.49 Å", "Sb1 and Sb2": "4 Pd at 2.70 Å, 4 Sb at 3.18 Å and 4 Ca at 3.69 Å [distorted cuboctahedron]", "Sb3": "3 Pd (1 at 2.60 and 2 at 2.62 Å), 2 Ni at 2.62 Å and 4 Ca at 3.39 Å [1 more Ca at 3.86 Å]"}, "lowest_mixture_of_other_formulas": [{"formula": "CaPdSb", "space_group": "Pnma", "share_of_atoms": 0.6, "formation_energy_eV_per_atom": -1.014, "structure_is_from": "the Materials Project"}, {"formula": "NiSb", "space_group": "P6_3/mmc", "share_of_atoms": 0.2, "formation_energy_eV_per_atom": -0.255, "structure_is_from": "the Materials Project"}, {"formula": "PdSb", "space_group": "P6_3/mmc", "share_of_atoms": 0.2, "formation_energy_eV_per_atom": -0.429, "structure_is_from": "the Materials Project"}], "energy_above_that_mixture_meV_per_atom": 72}, "structure": {"cell": {"a": 4.501, "c": 10.881}, "sites": [["Ca", "2g", 0, 0.5, 0.2311], ["Ni", "1a", 0, 0, 0], ["Pd", "1b", 0.5, 0.5, 0], ["Pd", "2g", 0, 0.5, 0.6375], ["Sb", "1c", 0.5, 0.5, 0.5], ["Sb", "1d", 0, 0, 0.5], ["Sb", "2g", 0, 0.5, 0.8766]], "relaxed_in": "r²SCAN", "before_relaxation": {"source": "a calculated one from the Alexandria database", "space_group": "P-4m2", "cell": {"a": 4.573, "c": 10.828}, "sites": [["Ca", "2g", 0, 0.5, 0.2307], ["Ni", "1a", 0, 0, 0], ["Pd", "1b", 0.5, 0.5, 0], ["Pd", "2g", 0, 0.5, 0.6376], ["Sb", "1c", 0.5, 0.5, 0.5], ["Sb", "1d", 0, 0, 0.5], ["Sb", "2g", 0, 0.5, 0.8787]]}}, "notes_on_the_results": {"notes": ["The formation energy is relative to fcc Ca, ferromagnetic fcc Ni, fcc Pd (ferromagnetic in r²SCAN, unlike the real metal; the moments lower that metal by about 10 meV per Pd atom) and rhombohedral Sb.", "No lower state came from starting with parallel or opposed spins."]}, "run_times": {"relaxation_and_ground_state": ["The learned potential PET-OMat, first guess at the structure, which DFT may not use (10 atoms): 7 s on 4 vCPUs (Intel Xeon).", "r²SCAN single point, 8 runs: from 21 s (10 atoms, 144 k-points, light settings) to 76 s (20 atoms, 72 k-points, spin-polarised, light settings) on 4 vCPUs (Intel Xeon), summing to 5.6 min.", "r²SCAN single point (20 atoms, 72 k-points, spin-polarised, light settings): 14 s on 16 vCPUs (AMD EPYC).", "r²SCAN relaxation (10 atoms, 192 k-points, 4 steps): 7 s on 16 vCPUs (AMD EPYC).", "r²SCAN single point with band energies (10 atoms, 196 k-points, bands at 121 k-points): 10 s on 16 vCPUs (AMD EPYC).", "r²SCAN single point with density of states (10 atoms, 147 k-points, 1,176-point k-mesh for the density of states): 10 s on 16 vCPUs (AMD EPYC).", "r²SCAN+SOC single point with density of states (10 atoms, 147 k-points, 1,176-point k-mesh for the density of states): 1.8 min on 16 vCPUs (Intel Xeon).", "Together these used 63 vCPU-minutes."]}}